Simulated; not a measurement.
{"subject": "A step of wet etching: the Si–Si bond of Si(BH₃⁻)(SiH₃)(OH)–SiH₃, attacked in water by water, with 3 further water molecules", "context": "The cluster is a free molecule that stands for one site of silicon with boron, with no lattice to hold it. The etchant is met in rinses and every aqueous bath. Clusters and etchants are crossed systematically, so this needn't be a workable etch, and one step's rate isn't a film's etch rate.", "cluster_smiles": "[BH3-][Si:1](O)([SiH3])[SiH3:2]", "etchant_smiles": "[OH2:3]", "numbered_atoms": "1 is the centre, 2 leaves it, and 3 or an atom like it attacks. Protons on N, O, S and halogens are free to move, so the names are of the starting forms.", "total_charge": -1, "method": {"search": "A learned potential (OrbMol-v2), with a correction for the solvent that we fitted to DFT, searched at random for the complexes, intermediates and saddles, with protons passing directly or by way of the other molecules. It kept only paths on which the named etchant breaks the named bond, though a water may bind the centre too, and which leave the cluster's other bonds whole. So an attack by another of the molecules, on another bond or on a capping group may be faster. Most of that search ran on a quicker network that we taught to copy the potential, which then refined the lowest. All structures are closed shells, so no path by way of radicals, or of the solid's own electrons and holes, was searched.", "structures_and_vibrations": "B3LYP-D4 in PySCF, in a C-PCM continuum of water with SMD's radii (but at least 2 Å for metals), then converged the lowest candidates, followed each saddle downhill to both its ends by relaxations in short steps, and gave the vibrations, by differences of its forces. Its basis is def2-SVP on H to F, and def2-TZVP on heavier atoms without the main groups' f functions, with diffuse functions on N, chalcogens and halogens. Every structure, vibration and energy here is from DFT or beyond. ", "energies": "Final energies are single points by PySCF, in the def2-TZVPD basis with density fitting, in SMD's continuum of water at 25 °C, with SMD18's radii for Br and I and at least 2 Å for each metal. Elements past Kr have def2's scalar-relativistic core potentials, and there is no other relativity, no spin–orbit coupling and no counterpoise correction. The second continuum is C-PCM, with 1.2 times the van der Waals radii (1.32 Å for H, and at least 2.4 Å for metals) and no surface tensions. The values in a vacuum are on the same structures. There most ions with two or more negative charges don't bind their last electrons, which only the basis holds in. CCSD(T) is a composite estimate of its basis limit in a vacuum, with ωB97M-V's solvation energy added: Hartree–Fock in quadruple zeta, MP2's correlation extrapolated from triple and quadruple zeta (both by PySCF), and Psi4's DLPNO-CCSD(T) less its local MP2 in triple zeta, with its normal cut-offs, but for a tight one on pairs and looser ones on triples. The bases are jun-cc-pV(n+d)Z for H, B to F and Al to Cl, cc-pwCVnZ for the d block, and aug-cc-pwCVnZ less its highest diffuse shell for the heavier p block, with core potentials from Cu on. The d block's outer cores and the heavier p block's d shells are correlated, and other cores are frozen. On 14 small reactions of ours, the local approximation was 0.014 eV (0.6% of their mean size) from canonical CCSD(T) on average, and at most 0.04 eV (3%), and bound every complex a little too weakly.", "charges_and_bond_orders": "Charges, Wiberg's bond orders (both in intrinsic atomic orbitals) and frontier levels are ωB97M-V's in SMD. Atoms are numbered by their lines in that point's own structure, and angles are in degrees.", "free_energies": "A free energy adds to each method's energy the zero-point and thermal terms of a rigid rotor and harmonic oscillator, with Grimme's free-rotor entropy for soft modes, at 1 mol/L. Each state is the lowest arrangement that was found for it, with no symmetry number or entropy of conformers, so values are for one bond. Changes of conformer and of hydrogen bonds, the moves of protons away from an intermediate's centre or within the reactants' and products' complexes, and a metal's uptake of water are all taken to be fast.", "barriers_and_rates": "The barrier is the largest rise in free energy along the path, from the separate reactants, their complex, or any intermediate that is reached before that rise's top. B3LYP-D4, with estimated thermal terms, judges which minima off the path are so reached. But where such a minimum seemed deep enough to raise the barrier, and its way in lay within about 30 kJ/mol of that top, ωB97M-V at 25 °C settles it for all methods. Every method's barrier is along the path that is lowest by ωB97M-V, which needn't be its own lowest. Rates are Eyring's, with no tunnelling or recrossing. The continuum is that of pure water at 25 °C at every temperature, which is a rough stand-in for a hot or concentrated bath, and its own entropy is counted in the energy. Bringing molecules together costs a gas's entropy here, so a barrier from the separate reactants probably grows too fast with temperature, by roughly 15 kJ/mol in 100 K, and these rates give no reliable activation energy."}, "known_errors": "These calculations missed their check against measurements, in every method. On 31 measured rates of molecules in water, ωB97M-V's barriers are 13 kJ/mol (17%) off on average, which is over a hundredfold in rate. It orders 49 of 53 clearly different pairs of molecules' rates rightly, but its differences are about as far off as the measured ones are large. Against 19 etch rates of Si, Ge and their compounds, each taken as one site's barrier, it's 27 kJ/mol (30%) off, and orders only 16 of 21 clear pairs rightly, so it doesn't predict selectivities. Its 22 activation energies are 30 kJ/mol (51%) too low on average. No molecule tested an oxidation, fluoride's attack on Si, or any bond of Si or Ge but Si–O, and nothing tested HfO₂, ZrO₂, a low-k film or any III–V compound but AlN. For Si–Si and Si–H bonds, ωB97M-V's barriers are 4 kJ/mol (5%) off on average against five etch rates of silicon, in baths with no oxidant. In our own tests, three new searches in place of the one, with an earlier and less thorough way of following them up, moved 102 barriers by 4 kJ/mol (6%) on average, 13 of them by over 10, and by at most 26. Converging and vibrating the structures again in a triple-zeta basis on every atom moved 21 smaller cases' barriers by 1.2 kJ/mol (1.4%) on average, and by at most 4. The forces leave out the grid's response. Adding it, on a finer grid, moved 34 structures' free energies by 0.3 kJ/mol on average (0.4% of a typical barrier), and by at most 3.", "separate_reactants": {"about": "The zero of every level is the cluster alone at 1 mol/L, and the etchant together with its waters at 13.8 mol/L, which is pure water's 55.3 shared among such clusters, each in the continuum.", "cluster": {"centre": "Si2", "centre's_charge": 0.69, "centre's_neighbours": [{"atoms": "Si2–Si5", "group": "SiH₃, which leaves", "length_ang": 2.366, "bond_order": 0.94, "charge": 0.3}, {"atoms": "Si2–B1", "group": "BH₃", "length_ang": 2.0, "bond_order": 1.02, "charge": -0.73, "angle_from_the_leaving_atom": 115}, {"atoms": "Si2–O3", "group": "OH", "length_ang": 1.711, "bond_order": 0.7, "charge": -0.91, "hydrogen_bonds_accepted": 0, "angle_from_the_leaving_atom": 107}, {"atoms": "Si2–Si4", "group": "SiH₃", "length_ang": 2.365, "bond_order": 0.94, "charge": 0.3, "angle_from_the_leaving_atom": 102}], "highest_filled_eV": -8.431, "lowest_empty_eV": 0.899}, "etchant_with_its_waters": {"molecules": "4 H₂O", "highest_filled_eV": -11.552}}, "mechanism": "direct: no adduct of the new group was found to lie on the path", "lowest_path_found": [{"point": "the reactants' complex", "molecules": "BSi₃H₁₀O⁻ + 4 H₂O", "free_energy_at_25_C_kJ_per_mol": {"ωB97M-V": 16.5, "PBE0-D3(BJ)": 12.3, "r²SCAN-D4": 11.9, "LC-ωPBE-D3(BJ)": 16.6, "CCSD(T)": 17.4, "ωB97M-V in C-PCM": 13.0}, "energy_without_thermal_terms_by_ωB97M-V_kJ_per_mol": -31.7, "centre": "Si2", "centre's_charge": 0.67, "centre's_neighbours": [{"atoms": "Si2–Si5", "group": "SiH₃, which leaves", "length_ang": 2.366, "bond_order": 0.94, "charge": 0.3}, {"atoms": "Si2–B1", "group": "BH₃", "length_ang": 2.006, "bond_order": 1.0, "charge": -0.76, "angle_from_the_leaving_atom": 113}, {"atoms": "Si2–O3", "group": "OH", "length_ang": 1.711, "bond_order": 0.7, "charge": -0.89, "hydrogen_bonds_accepted": 1, "angle_from_the_leaving_atom": 105}, {"atoms": "Si2–Si4", "group": "SiH₃", "length_ang": 2.359, "bond_order": 0.96, "charge": 0.32, "angle_from_the_leaving_atom": 103}]}, {"point": "saddle 1", "what": "Between the two ends of its descents, Si2–O6 forms and Si2–Si5 breaks.", "unstable_mode_per_cm": "88i", "that_mode_mostly_changes": ["Si2–Si5"], "free_energy_at_25_C_kJ_per_mol": {"ωB97M-V": 110.2, "PBE0-D3(BJ)": 114.2, "r²SCAN-D4": 113.3, "LC-ωPBE-D3(BJ)": 126.5, "CCSD(T)": 124.7, "ωB97M-V in C-PCM": 111.8}, "energy_without_thermal_terms_by_ωB97M-V_kJ_per_mol": 64.0, "centre": "Si2", "centre's_charge": 1.06, "centre's_neighbours": [{"atoms": "Si2–Si5", "group": "SiH₃, which leaves", "length_ang": 3.3, "bond_order": 0.19, "charge": -0.26}, {"atoms": "Si2–B1", "group": "BH₃", "length_ang": 1.995, "bond_order": 1.01, "charge": -0.75, "angle_from_the_leaving_atom": 89}, {"atoms": "Si2–O3", "group": "OH", "length_ang": 1.709, "bond_order": 0.67, "charge": -0.88, "hydrogen_bonds_accepted": 1, "angle_from_the_leaving_atom": 78}, {"atoms": "Si2–Si4", "group": "SiH₃", "length_ang": 2.358, "bond_order": 0.94, "charge": 0.3, "angle_from_the_leaving_atom": 77}, {"atoms": "Si2–O6", "group": "OH₂", "length_ang": 1.82, "bond_order": 0.52, "charge": -0.71, "hydrogen_bonds_accepted": 0, "angle_from_the_leaving_atom": 169}]}, {"point": "intermediate 1", "what": "an intermediate with the bond broken and a new group on the centre", "molecules": "BSi₂H₉O₂ + SiH₃⁻ + 3 H₂O", "free_energy_at_25_C_kJ_per_mol": {"ωB97M-V": 91.2, "PBE0-D3(BJ)": 92.7, "r²SCAN-D4": 88.4, "LC-ωPBE-D3(BJ)": 106.4, "CCSD(T)": 107.4, "ωB97M-V in C-PCM": 92.1}, "energy_without_thermal_terms_by_ωB97M-V_kJ_per_mol": 48.4, "centre": "Si2", "centre's_charge": 1.12, "centre's_neighbours": [{"atoms": "Si2–Si5", "group": "SiH₃, which leaves", "length_ang": 4.372, "bond_order": 0, "charge": -0.26}, {"atoms": "Si2–B1", "group": "BH₃", "length_ang": 1.975, "bond_order": 1.02, "charge": -0.76, "angle_from_the_leaving_atom": 80}, {"atoms": "Si2–O3", "group": "OH", "length_ang": 1.69, "bond_order": 0.74, "charge": -0.86, "hydrogen_bonds_accepted": 1, "angle_from_the_leaving_atom": 55}, {"atoms": "Si2–Si4", "group": "SiH₃", "length_ang": 2.363, "bond_order": 0.95, "charge": 0.33, "angle_from_the_leaving_atom": 156}, {"atoms": "Si2–O6", "group": "OH₂", "length_ang": 1.776, "bond_order": 0.57, "charge": -0.73, "hydrogen_bonds_accepted": 0, "angle_from_the_leaving_atom": 80}]}, {"point": "saddle 2", "what": "Between the two ends of its descents, H21 moves from O6 to O8 and H24 moves from O8 to Si5.", "unstable_mode_per_cm": "670i", "that_mode_mostly_changes": ["O8–H21", "O6–H21"], "free_energy_at_25_C_kJ_per_mol": {"ωB97M-V": 85.1, "PBE0-D3(BJ)": 83.7, "r²SCAN-D4": 76.7, "LC-ωPBE-D3(BJ)": 97.2, "CCSD(T)": 101.8, "ωB97M-V in C-PCM": 86.2}, "energy_without_thermal_terms_by_ωB97M-V_kJ_per_mol": 51.7, "note": "By ωB97M-V, with the thermal terms, it lies under a neighbouring minimum, and so is no barrier from that side.", "centre": "Si2", "centre's_charge": 1.13, "centre's_neighbours": [{"atoms": "Si2–Si5", "group": "SiH₃, which leaves", "length_ang": 4.355, "bond_order": 0, "charge": -0.2}, {"atoms": "Si2–B1", "group": "BH₃", "length_ang": 1.978, "bond_order": 1.01, "charge": -0.77, "angle_from_the_leaving_atom": 81}, {"atoms": "Si2–O3", "group": "OH", "length_ang": 1.697, "bond_order": 0.72, "charge": -0.86, "hydrogen_bonds_accepted": 1, "angle_from_the_leaving_atom": 57}, {"atoms": "Si2–Si4", "group": "SiH₃", "length_ang": 2.364, "bond_order": 0.94, "charge": 0.32, "angle_from_the_leaving_atom": 156}, {"atoms": "Si2–O6", "group": "OH₂", "length_ang": 1.746, "bond_order": 0.62, "charge": -0.78, "hydrogen_bonds_accepted": 0, "angle_from_the_leaving_atom": 77}], "other_changing_bonds": [{"atoms": "Si5–H24", "length_ang": 2.131, "bond_order": 0.29}, {"atoms": "O6–H21", "length_ang": 1.185, "bond_order": 0.44}, {"atoms": "O8–H21", "length_ang": 1.233, "bond_order": 0.4}, {"atoms": "O8–H24", "length_ang": 1.062, "bond_order": 0.6}]}, {"point": "the products' complex", "molecules": "BSi₂H₈O₂⁻ + SiH₄ + 3 H₂O", "free_energy_at_25_C_kJ_per_mol": {"ωB97M-V": -80.1, "PBE0-D3(BJ)": -57.0, "r²SCAN-D4": -70.1, "LC-ωPBE-D3(BJ)": -69.2, "CCSD(T)": -72.3, "ωB97M-V in C-PCM": -79.0}, "energy_without_thermal_terms_by_ωB97M-V_kJ_per_mol": -111.7, "centre": "Si2", "centre's_charge": 1.16, "centre's_neighbours": [{"atoms": "Si2–Si5", "group": "SiH₄, which leaves", "length_ang": 4.263, "bond_order": 0, "charge": 0.57}, {"atoms": "Si2–B1", "group": "BH₃", "length_ang": 1.984, "bond_order": 1.0, "charge": -0.79}, {"atoms": "Si2–O3", "group": "OH", "length_ang": 1.712, "bond_order": 0.68, "charge": -0.87, "hydrogen_bonds_accepted": 1}, {"atoms": "Si2–Si4", "group": "SiH₃", "length_ang": 2.373, "bond_order": 0.91, "charge": 0.28}, {"atoms": "Si2–O7", "group": "OH", "length_ang": 1.687, "bond_order": 0.72, "charge": -0.88, "hydrogen_bonds_accepted": 1}]}], "barrier": {"at_25_C_kJ_per_mol": {"ωB97M-V": 110.2, "PBE0-D3(BJ)": 114.2, "r²SCAN-D4": 113.3, "LC-ωPBE-D3(BJ)": 126.5, "CCSD(T)": 124.7, "ωB97M-V in C-PCM": 111.8}, "range_over_the_methods_kJ_per_mol": 16.3, "that_range_as_percent_of_ωB97M-V's_barrier": 15, "by_ωB97M-V_it_runs": "from the separate reactants to saddle 1", "its_parts_by_ωB97M-V_kJ_per_mol": {"energy_in_a_vacuum": 69.2, "the_continuum": -5.2, "zero_point_energy": 2.0, "thermal_enthalpy": -0.9, "minus_T_times_entropy": 45.1}, "the_same_rise_by_the_structures'_B3LYP-D4_kJ_per_mol": 122.8}, "rates": [{"celsius": 25, "barrier_by_ωB97M-V_kJ_per_mol": 110.2, "log10_of_the_rate_per_second_in_pure_water": {"ωB97M-V": -6.5, "PBE0-D3(BJ)": -7.2, "r²SCAN-D4": -7.1, "LC-ωPBE-D3(BJ)": -9.4, "CCSD(T)": -9.0, "ωB97M-V in C-PCM": -6.8}}, {"celsius": 80, "barrier_by_ωB97M-V_kJ_per_mol": 119.1, "log10_of_the_rate_per_second_in_pure_water": {"ωB97M-V": -4.7, "PBE0-D3(BJ)": -5.3, "r²SCAN-D4": -5.2, "LC-ωPBE-D3(BJ)": -7.2, "CCSD(T)": -6.9, "ωB97M-V in C-PCM": -5.0}}, {"celsius": 160, "barrier_by_ωB97M-V_kJ_per_mol": 132.1, "log10_of_the_rate_per_second_in_pure_water": {"ωB97M-V": -3.0, "PBE0-D3(BJ)": -3.5, "r²SCAN-D4": -3.4, "LC-ωPBE-D3(BJ)": -4.9, "CCSD(T)": -4.7, "ωB97M-V in C-PCM": -3.2}}], "another_path": {"mechanism": "direct: no adduct of the new group was found to lie on the path", "points": ["the reactants' complex", {"point": "saddle 3", "what": "Between the two ends of its descents, Si2–O6 forms, Si2–Si5 breaks and H21 moves from O6 to O9.", "unstable_mode_per_cm": "274i", "that_mode_mostly_changes": ["O6–H21", "O9–H21"], "free_energy_at_25_C_kJ_per_mol": {"ωB97M-V": 120.4, "PBE0-D3(BJ)": 117.8, "r²SCAN-D4": 114.0, "LC-ωPBE-D3(BJ)": 133.4, "CCSD(T)": 135.7, "ωB97M-V in C-PCM": 122.4}, "energy_without_thermal_terms_by_ωB97M-V_kJ_per_mol": 72.4, "centre": "Si2", "centre's_charge": 1.02, "centre's_neighbours": [{"atoms": "Si2–Si5", "group": "SiH₃, which leaves", "length_ang": 2.972, "bond_order": 0.35, "charge": -0.15}, {"atoms": "Si2–B1", "group": "BH₃", "length_ang": 2.007, "bond_order": 0.99, "charge": -0.77, "angle_from_the_leaving_atom": 86}, {"atoms": "Si2–O3", "group": "OH", "length_ang": 1.73, "bond_order": 0.65, "charge": -0.87, "hydrogen_bonds_accepted": 1, "angle_from_the_leaving_atom": 85}, {"atoms": "Si2–Si4", "group": "SiH₃", "length_ang": 2.348, "bond_order": 0.94, "charge": 0.29, "angle_from_the_leaving_atom": 79}, {"atoms": "Si2–O6", "group": "OH", "length_ang": 1.828, "bond_order": 0.51, "charge": -0.81, "hydrogen_bonds_accepted": 1, "angle_from_the_leaving_atom": 174}], "other_changing_bonds": [{"atoms": "O6–H21", "length_ang": 1.309, "bond_order": 0.34}, {"atoms": "O9–H21", "length_ang": 1.13, "bond_order": 0.5}]}, {"point": "intermediate 2", "what": "an intermediate with the bond broken and a new group on the centre", "molecules": "BSi₂H₈O₂⁻ + SiH₃⁻ + H₃O⁺ + 2 H₂O", "free_energy_at_25_C_kJ_per_mol": {"ωB97M-V": 90.1, "PBE0-D3(BJ)": 88.0, "r²SCAN-D4": 81.8, "LC-ωPBE-D3(BJ)": 103.8, "CCSD(T)": 105.0, "ωB97M-V in C-PCM": 94.1}, "energy_without_thermal_terms_by_ωB97M-V_kJ_per_mol": 47.1, "centre": "Si2", "centre's_charge": 1.15, "centre's_neighbours": [{"atoms": "Si2–Si5", "group": "SiH₃, which leaves", "length_ang": 4.332, "bond_order": 0, "charge": -0.28}, {"atoms": "Si2–B1", "group": "BH₃", "length_ang": 1.982, "bond_order": 1.01, "charge": -0.79, "angle_from_the_leaving_atom": 76}, {"atoms": "Si2–O3", "group": "OH", "length_ang": 1.713, "bond_order": 0.69, "charge": -0.87, "hydrogen_bonds_accepted": 1, "angle_from_the_leaving_atom": 101}, {"atoms": "Si2–Si4", "group": "SiH₃", "length_ang": 2.364, "bond_order": 0.93, "charge": 0.3, "angle_from_the_leaving_atom": 143}, {"atoms": "Si2–O6", "group": "OH", "length_ang": 1.712, "bond_order": 0.68, "charge": -0.85, "hydrogen_bonds_accepted": 1, "angle_from_the_leaving_atom": 46}]}, {"point": "saddle 4", "what": "Between the two ends of its descents, H21 moves from O6 to Si5 and H26 moves from O9 to O6.", "unstable_mode_per_cm": "686i", "that_mode_mostly_changes": ["O6–H26", "O9–H26"], "free_energy_at_25_C_kJ_per_mol": {"ωB97M-V": 81.9, "PBE0-D3(BJ)": 79.7, "r²SCAN-D4": 72.7, "LC-ωPBE-D3(BJ)": 94.5, "CCSD(T)": 97.4, "ωB97M-V in C-PCM": 82.7}, "energy_without_thermal_terms_by_ωB97M-V_kJ_per_mol": 52.9, "note": "By ωB97M-V, with the thermal terms, it lies under a neighbouring minimum, and so is no barrier from that side.", "centre": "Si2", "centre's_charge": 1.14, "centre's_neighbours": [{"atoms": "Si2–Si5", "group": "SiH₃, which leaves", "length_ang": 4.331, "bond_order": 0, "charge": -0.2}, {"atoms": "Si2–B1", "group": "BH₃", "length_ang": 1.982, "bond_order": 1.01, "charge": -0.78, "angle_from_the_leaving_atom": 82}, {"atoms": "Si2–O3", "group": "OH", "length_ang": 1.708, "bond_order": 0.7, "charge": -0.87, "hydrogen_bonds_accepted": 1, "angle_from_the_leaving_atom": 99}, {"atoms": "Si2–Si4", "group": "SiH₃", "length_ang": 2.364, "bond_order": 0.94, "charge": 0.31, "angle_from_the_leaving_atom": 139}, {"atoms": "Si2–O6", "group": "OH", "length_ang": 1.724, "bond_order": 0.65, "charge": -0.8, "hydrogen_bonds_accepted": 1, "angle_from_the_leaving_atom": 39}], "other_changing_bonds": [{"atoms": "Si5–H21", "length_ang": 2.119, "bond_order": 0.28}, {"atoms": "O6–H21", "length_ang": 1.062, "bond_order": 0.6}, {"atoms": "O6–H26", "length_ang": 1.227, "bond_order": 0.4}, {"atoms": "O9–H26", "length_ang": 1.192, "bond_order": 0.44}]}, "the products' complex"], "barrier_at_25_C_kJ_per_mol": {"ωB97M-V": 120.4, "PBE0-D3(BJ)": 117.8, "r²SCAN-D4": 114.0, "LC-ωPBE-D3(BJ)": 133.4, "CCSD(T)": 135.7, "ωB97M-V in C-PCM": 122.4}}, "net_reaction": {"about": "That bond's reaction with the neutral reagent, between separate molecules in the continuum with no explicit water, each at 1 mol/L but for water, which is pure. Against eight measured equilibria, ωB97M-V's net reactions are 28 kJ/mol (109%) too favourable for the four in which HF replaces a borate's OH, and 6 (47%) off on average for the rest.", "smiles": "O + [BH3-][Si](O)([SiH3])[SiH3] >> [BH3-][Si](O)(O)[SiH3] + [SiH4]", "free_energy_at_25_C_kJ_per_mol": {"ωB97M-V": -102.6, "PBE0-D3(BJ)": -80.0, "r²SCAN-D4": -93.3, "LC-ωPBE-D3(BJ)": -88.9, "CCSD(T)": -95.8, "ωB97M-V in C-PCM": -104.9}, "energy_without_thermal_terms_by_ωB97M-V_kJ_per_mol": -87.0}, "other_saddles_or_held_points": {"about": "These are the structures' own B3LYP-D4 energies, with no thermal terms, above the reactants' complex. None is on the paths above.", "list": [{"between": ["the reactants' complex", "an adduct"], "is_a_saddle": true, "energy_kJ_per_mol": 134.9, "changing_bonds_ang": ["Si–O 1.94", "O–H 1.14", "O–H 1.47", "O–H 1.05", "O–H 1.29"]}, {"between": ["the products' complex", "an adduct"], "is_a_saddle": true, "energy_kJ_per_mol": 139.0, "changing_bonds_ang": ["Si–Si 2.96", "O–H 1.30", "Si–H 3.42", "O–H 1.13"]}]}, "starts_in_the_search": 8667, "series": ["Si(SiH₃)(OH)R–SiH₃, in which what changes is the group R on the centre", "Si(BH₃⁻)(SiH₃)(OH)–SiH₃ with each etchant"], "structures_ang": {"the separate cluster": ["B 1.246 1.333 1.239", "Si 0.284 0.367 -0.224", "O 0.659 1.012 -1.764", "Si -2.073 0.405 -0.034", "Si 0.738 -1.952 -0.334", "H 2.466 1.209 1.079", "H 0.921 2.526 1.223", "H 0.902 0.811 2.307", "H 0.239 0.589 -2.528", "H -2.618 1.793 0.061", "H -2.786 -0.239 -1.179", "H -2.529 -0.309 1.197", "H 2.199 -2.247 -0.440", "H 0.256 -2.656 0.892", "H 0.095 -2.642 -1.494"], "the reactants' complex": ["B 2.104 0.065 0.191", "Si 0.615 0.047 -1.154", "O -0.916 0.560 -0.588", "Si 0.153 -2.071 -2.082", "Si 1.057 1.373 -3.063", "O 0.403 0.683 2.957", "O -2.496 -1.279 0.587", "O -0.853 2.479 1.345", "O -1.609 -1.181 3.165", "H 2.261 1.213 0.616", "H 3.131 -0.324 -0.378", "H 1.831 -0.712 1.115", "H -0.890 1.308 0.063", "H -0.065 -3.125 -1.047", "H 1.303 -2.532 -2.916", "H -1.049 -2.096 -2.967", "H -0.043 1.369 -4.074", "H 1.283 2.808 -2.709", "H 2.287 0.922 -3.779", "H 1.016 0.324 2.284", "H -0.288 -0.017 3.063", "H -1.292 -2.071 3.384", "H -1.956 -0.583 0.126", "H -0.378 1.900 1.998", "H -0.229 3.193 1.143", "H -1.961 -1.253 2.241", "H -3.417 -0.999 0.478"], "saddle 1": ["B -1.704 1.607 0.867", "Si -0.340 0.268 0.294", "O -0.529 -0.581 -1.177", "Si 0.957 -1.055 1.752", "Si -2.412 -2.146 1.172", "O 0.986 1.345 -0.331", "O 1.675 -1.816 -2.219", "O -0.050 3.539 -1.269", "O 3.071 0.329 -1.397", "H -2.640 1.101 1.481", "H -2.125 2.150 -0.166", "H -1.113 2.435 1.568", "H -1.161 -1.303 -0.975", "H 2.274 -0.420 2.086", "H 1.288 -2.384 1.164", "H 0.278 -1.288 3.055", "H -2.452 -3.657 1.413", "H -2.638 -1.716 2.616", "H -3.860 -1.995 0.703", "H 1.842 0.971 -0.766", "H 0.693 2.206 -0.774", "H 2.697 -0.538 -1.714", "H 0.838 -1.426 -1.857", "H -0.192 3.546 -2.229", "H -0.928 3.344 -0.886", "H 3.722 0.103 -0.715", "H 1.824 -2.618 -1.694"], "intermediate 1": ["B -1.073 -1.310 -2.201", "Si 0.285 -0.354 -1.132", "O -0.075 1.218 -0.629", "Si 2.503 -0.118 -1.911", "Si -3.327 0.779 1.053", "O 0.553 -1.218 0.396", "O 2.210 -0.182 2.029", "O -1.528 -1.908 1.630", "O 1.558 2.324 1.279", "H -2.133 -1.333 -1.571", "H -1.209 -0.696 -3.263", "H -0.660 -2.453 -2.412", "H -1.012 1.385 -0.390", "H 3.126 -1.449 -2.155", "H 2.509 0.618 -3.207", "H 3.387 0.628 -0.971", "H -4.633 0.699 0.267", "H -2.614 1.713 0.062", "H -3.756 1.881 2.019", "H -0.296 -1.537 0.928", "H 1.243 -0.840 1.069", "H 2.093 0.784 1.815", "H 3.126 -0.393 1.790", "H -2.139 -1.094 1.535", "H -1.357 -1.986 2.583", "H 0.959 2.017 0.554", "H 2.259 2.823 0.833"], "saddle 2": ["B 2.225 1.491 0.626", "Si 0.885 0.052 0.850", "O -0.720 0.547 1.087", "Si 1.126 -1.560 2.563", "Si -1.270 2.578 -1.968", "O 0.821 -0.927 -0.593", "O -2.649 -1.387 0.900", "O 0.708 0.197 -2.730", "O -0.913 -2.885 -0.548", "H 2.300 2.116 1.689", "H 1.848 2.233 -0.286", "H 3.313 0.978 0.350", "H -1.003 1.319 0.556", "H 0.028 -2.568 2.594", "H 2.408 -2.307 2.420", "H 1.153 -0.900 3.900", "H -0.816 4.026 -2.083", "H -2.700 2.762 -2.458", "H -1.582 2.604 -0.469", "H -2.003 -0.649 1.033", "H 0.799 -0.387 -1.647", "H -2.823 -1.733 1.788", "H -1.637 -2.437 -0.035", "H 0.044 1.007 -2.558", "H 1.568 0.599 -2.941", "H 0.176 -1.709 -0.616", "H -1.287 -3.061 -1.424"], "the products' complex": ["B 0.121 2.040 -2.069", "Si -0.653 0.842 -0.690", "O -0.509 1.421 0.915", "Si -2.982 0.384 -0.725", "Si 2.865 -0.523 1.292", "O -1.207 -0.330 2.887", "O 0.093 -0.672 -0.719", "O 1.994 -1.110 -2.631", "O -0.777 -2.434 1.185", "H -0.457 3.132 -2.037", "H 1.324 2.183 -1.810", "H -0.014 1.518 -3.182", "H 4.135 -0.473 2.063", "H -3.440 -0.502 0.387", "H -3.386 -0.294 -1.992", "H -3.806 1.627 -0.637", "H 1.732 -0.562 2.244", "H 2.775 0.685 0.440", "H 2.865 -1.745 0.454", "H 0.298 1.925 1.104", "H -0.526 -0.312 3.576", "H -0.214 -1.358 -0.076", "H -1.639 -2.811 0.952", "H 1.997 -0.269 -3.112", "H 1.314 -0.979 -1.926", "H -0.975 -1.746 1.870", "H -0.928 0.361 2.235"], "saddle 3": ["B 0.418 -0.487 1.536", "Si -0.681 0.409 0.115", "O -0.833 -0.289 -1.460", "Si -2.442 1.899 0.553", "Si -2.831 -1.496 0.880", "O 0.536 1.615 -0.521", "O 1.430 -1.184 -2.638", "O 3.589 -0.395 0.879", "O 2.652 0.703 -1.313", "H 0.996 -1.438 0.996", "H -0.261 -0.897 2.477", "H 1.252 0.330 1.954", "H -1.536 -0.958 -1.453", "H -3.573 1.762 -0.413", "H -2.077 3.358 0.505", "H -3.007 1.686 1.916", "H -4.231 -1.842 0.370", "H -2.288 -2.917 0.975", "H -3.175 -1.293 2.346", "H 0.206 2.195 -1.226", "H 1.691 1.157 -0.931", "H 3.104 0.289 -0.511", "H 0.549 -0.903 -2.271", "H 4.116 0.220 1.414", "H 2.703 -0.414 1.309", "H 2.325 -0.059 -1.892", "H 1.369 -1.050 -3.596"], "intermediate 2": ["B 2.002 1.627 1.555", "Si 0.405 0.466 1.382", "O -1.047 1.335 1.115", "Si -0.267 -0.954 3.148", "Si 2.101 0.499 -2.604", "O 0.479 -0.673 0.106", "O -3.220 -0.011 0.236", "O -0.963 -0.863 -3.151", "O -1.629 -1.717 -0.831", "H 1.865 2.338 2.558", "H 2.079 2.329 0.540", "H 3.007 0.917 1.666", "H -0.940 2.204 0.699", "H -0.537 -0.190 4.401", "H -1.513 -1.716 2.834", "H 0.781 -1.963 3.479", "H 2.588 0.133 -4.002", "H 2.104 2.012 -2.771", "H 3.437 0.364 -1.886", "H -2.491 0.550 0.614", "H 0.902 -0.358 -0.747", "H -3.704 -0.359 1.001", "H -2.360 -1.105 -0.446", "H -0.064 -0.499 -2.900", "H -0.778 -1.549 -3.814", "H -0.760 -1.377 -0.376", "H -1.475 -1.440 -1.808"], "saddle 4": ["B 1.605 1.859 2.094", "Si 0.283 0.470 1.592", "O -1.305 1.047 1.343", "Si -0.146 -1.367 3.017", "Si 1.921 1.211 -2.348", "O 0.681 -0.346 0.127", "O -3.013 -0.618 0.005", "O -0.476 -1.321 -3.544", "O -0.877 -1.843 -0.961", "H 1.285 2.324 3.193", "H 1.588 2.743 1.230", "H 2.722 1.336 2.155", "H -1.374 1.973 1.063", "H -0.621 -0.921 4.359", "H -1.185 -2.292 2.477", "H 1.083 -2.180 3.244", "H 1.427 0.693 -3.705", "H 1.562 2.673 -2.573", "H 3.397 1.292 -2.711", "H -2.481 0.026 0.538", "H 1.149 0.205 -0.651", "H -3.513 -1.136 0.655", "H -1.767 -1.479 -0.671", "H 0.185 -0.600 -3.563", "H -1.249 -0.958 -4.005", "H -0.093 -1.128 -0.419", "H -0.788 -1.662 -1.943"]}, "run_times": ["search by a learned potential (OrbMol-v2) plus a model of solvation (27 atoms): 810 s on 32 vCPUs (AMD EPYC).", "convergence of saddles, with the descents to their ends, by B3LYP-D4 in C-PCM water, in PySCF, 7 runs (27 atoms): 321 to 1,495 s each on 8 vCPUs (AMD EPYC).", "relaxation of the lowest candidates by B3LYP-D4 in C-PCM water, in PySCF, 4 runs (27 atoms): 336 to 661 s each on 8 vCPUs (AMD EPYC, Intel Xeon).", "vibrations by B3LYP-D4 in C-PCM water, in PySCF, 9 runs (15 to 27 atoms): 143 to 1,005 s each on 16 vCPUs (AMD EPYC, Intel Xeon).", "def2-TZVPD single points in PySCF, in four functionals in SMD water, and in ωB97M-V also in C-PCM and a vacuum, 15 runs (3 to 27 atoms): 18 to 828 s each on 4 vCPUs (AMD EPYC).", "search by a learned potential (OrbMol-v2) plus a model of solvation, 3 runs (12 to 15 atoms): 21 to 287 s each on 16 vCPUs (AMD EPYC).", "relaxation of the lowest candidates by B3LYP-D4 in C-PCM water, in PySCF, 5 runs (3 to 15 atoms): 15 to 133 s each on 4 vCPUs (AMD EPYC).", "vibrations by B3LYP-D4 in C-PCM water, in PySCF, 4 runs (3 to 13 atoms): 7 to 235 s each on 4 vCPUs (AMD EPYC, Intel Xeon).", "search by a learned potential (OrbMol-v2) plus a model of solvation, 2 runs (3 to 5 atoms): 10 to 16 s each on 4 vCPUs (AMD EPYC)."]}